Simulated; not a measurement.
{"formula": "YSe2", "space_group": "P2_1/c", "property": "surface energy and band edges", "of": {"face": "(1 1 2)", "termination": "Y, with Y at 0.16 Å and 2 Se at 0.33 Å beneath it as cut"}, "method": {"name": "r²SCAN on a slab", "program": "dft"}, "notes": ["The cut breaks 15.7 Y–Se (2.92 to 3.13 Å) and 1.0 Se–Se (2.49 Å) bonds per nm², besides 2.0 Se–Se (2.97 Å) contacts, for the two new faces together.", "The slab is bare and stoichiometric. A learned potential (PET-OMat) chose its cut and starting positions, from which r²SCAN relaxed it."], "caution": "Some of these results are doubtful; see the notes after them.", "structure": {"cell": {"a": 8.275, "b": 4.084, "c": 8.26, "beta": 90.18}, "sites": [["Y", "4e", 0.2256, 0.221, 0.3733], ["Se", "4e", 0.1299, 0.742, 0.1255], ["Se", "4e", 0.4973, 0.6867, 0.3807]], "relaxed_in": "r²SCAN", "starting_structure": "a calculated one from the Alexandria database", "slab": {"atoms": 48, "thickness_A": 11.0, "surface_cell": {"a": 9.23, "b": 11.62, "gamma": 108.0}}}, "values": {"surface_energy_J_per_m2": null, "ionisation_energy_eV": null, "electron_affinity_eV": null}, "ground_state": {"method": "r²SCAN", "program": "dft", "energy_above_hull_meV_per_atom": 23, "magnetic_order": "none"}, "notes_on_the_results": {"notes": ["More than 3.5 Å below the face, neighbouring atoms move 0.5 Å against each other as the slab relaxes, so it may no longer be a piece of this crystal. So its figures are unreliable, and none is given as a value.", "The remaining notes are on the crystal's structure and ground state.", "In r²SCAN, a gap as narrow as this crystal's is often half the real one, or less."], "on_the_method": {"known_error": "None applies, since it gives no value."}}, "run_times": {"this_property": ["The learned potential PET-OMat, first guess at the structure, which DFT may not use (12 atoms): 12 s on 4 vCPUs (AMD EPYC).", "The learned potential PET-OMat, screening and relaxations of candidate slabs, 3 runs (at most 128 atoms): from 31 s (1 face) to 5.3 min (15 faces) on 16 vCPUs, summing to 6.4 min.", "r²SCAN relaxation in a fixed cell, 8 runs (cell with vacuum): from 15 s (24 atoms, 18 k-points, 6 steps) to 2.0 min (48 atoms, 16 k-points, 14 steps) on 16 vCPUs (AMD EPYC), summing to 5.1 min.", "r²SCAN single point, 8 runs: from 15 s (24 atoms, 28 k-points, cell with vacuum) to 59 s (48 atoms, 30 k-points, cell with vacuum) on 16 vCPUs (AMD EPYC), summing to 3.6 min.", "r²SCAN single point, 5 runs: from 33 s (12 atoms, 140 k-points) to 41 s (24 atoms, 8 k-points, cell with vacuum) on 4 vCPUs (Intel Xeon), summing to 3.1 min.", "r²SCAN single point with band energies, 3 runs (36 atoms, 28 k-points, bands at 26 k-points, cell with vacuum): 47 to 50 s each on 16 vCPUs (AMD EPYC), summing to 2.5 min.", "r²SCAN single point with band energies, 2 runs (12 atoms, 72 k-points, bands at 1 k-point): 25 to 26 s each on 4 vCPUs (Intel Xeon).", "HSE06 single point with band energies (12 atoms, 72 k-points, bands at 3 k-points): 35 s on 16 vCPUs (AMD EPYC).", "HSE06 single point with band energies (12 atoms, 72 k-points, bands at 1 k-point): 38 s on 16 vCPUs (AMD EPYC).", "HSE06 single point, 3 runs (24 atoms, 8 k-points, cell with vacuum): 48 to 56 s each on 16 vCPUs (AMD EPYC), summing to 2.6 min.", "Together these used 6.0 vCPU-hours.", "These runs were for 4 cuts of its faces together."]}}